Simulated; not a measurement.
{"step": "Si(CH3)(N(C(CH3)(NCH(CH3)2))(CH(CH3)2))* → iPr-amd* + SiCH3*", "abbreviations": {"iPr-amd": "N,N'-diisopropylacetamidinate, C8H17N2"}, "face": "Cu(111)", "about": "Part of a network of reactions for the thermal atomic layer deposition of Cu on itself. The slab was cut from the crystal at rev-vdW-DF2's lattice (a = 3.608 Å), and is 6.2 Å thick, with its lowest 50% of atoms held. In rev-vdW-DF2's tests of this slab with Cl, CO and an adatom, a finer k-mesh than the energies' moved an energy of adsorption by up to 0.02 eV (1.4%), a wider cell (where the site was the same) by 0.03 eV (2.2%), and more held layers by 0.04 eV (3.0%), where the percentages are of those energies' mean size.", "method": "Plane-wave PAW DFT in our DFT code. rev-vdW-DF2 made the structures and vibrations, from starts that learned potentials proposed, and r²SCAN+rVV10, optB88-vdW and RPBE are single points on those structures. optB88-vdW is close kin to rev-vdW-DF2, so their agreement shows little, and RPBE has no dispersion, so it binds large fragments too weakly. A star marks what is adsorbed. Each fragment is alone in its cell on a clean face, where a film that grows is crowded and rough. Energies are electronic, with no zero-point energy unless they say so. The slab is Cu100, with its lowest 50 atoms held, in a cell of 1.41 nm² by 25 Å, with a dipole correction. Its k-mesh is 2×2 shifted for structures and 3×3 shifted for energies, which are extrapolated from a Gaussian smearing of 0.2 eV. Each energy had a search for lower electronic states. rev-vdW-DF2's also tested for a magnet, and the other methods have spin only where it found one. Wavenumbers are with the slab held still, so by the reduced mass the stretch of a bond to one of its atoms is too low, by up to about half where that atom is much the lighter. Reactants and products are each at their lowest found, and apart, from runs that aren't among those timed here. Atoms count as bonded within 1.22 times the sum of their covalent radii plus 0.1 Å, and hollows of different stacking aren't told apart.", "search": "The learned potential PET-MAD began 18 scans and 40 guesses with the bonds half made, and refined the lowest, which it also tried at 24 other places. Another learned potential climbed from 32 copies of the lowest tops. DFT tried 2 of the lowest paths, and a lower one may exist. Moves between sites and conformers are taken to be faster than the step. One calculator jumped between all these structures, which is the likely cause of any warning on its trajectory's energy.", "known_errors": ["Against 15 barriers of small molecules on Ru, Rh, Ir and NiAl, derived from measurements (three are those of functionals that match molecular beams, one of them RPBE), the mean absolute error was 0.41 eV (46% of the mean size) in rev-vdW-DF2, 0.50 (55%) in r²SCAN+rVV10, 0.35 (39%) in optB88-vdW and 0.16 (18%) in RPBE. On average rev-vdW-DF2 put the 7 from the gas 0.56 eV (77%) too low, the 5 splittings on the surface 0.29 eV (31%) too low and the 3 recombinations 0.28 eV (22%) too high. In rev-vdW-DF2, 29 differences between them of over 0.2 eV (0.87 on average) were 58% off, and 86% had the right sign. So rev-vdW-DF2 missed our pass mark (0.2 eV and 25%, with differences under 50% off and 85% right in sign). RPBE met it. Trends between faces are barely tested. No measured case had a halogen, a precursor or a large ligand, or was on Mo or a silicide.", "A random 162 steps were searched again on PET-MAD alone, about three times as hard and from another seed. In rev-vdW-DF2 its top was over 0.1 eV lower (about 14% of a typical barrier) in 24, and that much higher in 11. Only 10 of the lower ones were converged saddles that lead to the products, and those were at most 0.5 eV lower.", "As a test of the program alone, VASP made r²SCAN+rVV10 single points on the same structures for 1099 steps of smaller fragments without spin. Its barriers differed from our DFT code's by a mean 0.004 eV (0.6% of their mean size), and by at most 0.03."], "outcome": "The top is a saddle that was converged on DFT's forces, with a negative curvature along its mode. DFT relaxations from its two sides gave the structures before and after it. Those could stop at 0.05 eV/Å, so either may be a shelf and no true minimum.", "top_above_the_reactants_eV": {"rev-vdW-DF2": 0.51, "r²SCAN+rVV10": 0.42, "optB88-vdW": 0.54, "RPBE": 0.73, "range": "0.31 eV, 56% of their mean size (0.12 eV without RPBE)"}, "reaction_energy_eV": {"rev-vdW-DF2": 0.25, "r²SCAN+rVV10": 0.1, "optB88-vdW": 0.3, "RPBE": 0.17, "range": "0.20 eV, 98% of their mean size (0.20 eV without RPBE)", "signs": "agree"}, "rates": {"about": "By transition-state theory, at kT/h over the highest in free energy of the top and the two sides, with no tunnelling, diffusion or count of equivalent paths. Where two fragments meet, a constant is per site, and is to be multiplied by both coverages. The adsorbate's atoms vibrate harmonically on a rigid slab, with imaginary modes and those under 50 cm⁻¹ raised to that, which understates the entropy of what is loosely bound.", "°C": [200, 300, 400], "forward": {"rev-vdW-DF2_zero_point_change_to_the_top_eV": -0.03, "rev-vdW-DF2_prefactor_over_the_top_at_300_°C_per_s": "9.6e+11", "log10_rate_constant_per_s": {"rev-vdW-DF2": [6.9, 7.8, 8.4], "r²SCAN+rVV10": [7.8, 8.6, 9.1], "optB88-vdW": [6.6, 7.5, 8.2], "RPBE": [4.5, 5.8, 6.7], "range": [3.3, 2.8, 2.4], "range_without_RPBE": [1.2, 1.1, 0.9]}}, "backward": {"rev-vdW-DF2_zero_point_change_to_the_top_eV": 0.01, "rev-vdW-DF2_prefactor_over_the_top_at_300_°C_per_s": "1.6e+11", "log10_rate_constant_per_s": {"rev-vdW-DF2": [8.4, 8.9, 9.2], "r²SCAN+rVV10": [7.8, 8.3, 8.7], "optB88-vdW": [8.6, 9.0, 9.3], "RPBE": [5.1, 6.2, 6.9], "range": [3.5, 2.8, 2.4], "range_without_RPBE": [0.8, 0.7, 0.6]}}}, "in_rev-vdW-DF2": {"apart": {"Si(CH3)(N(C(CH3)(NCH(CH3)2))(CH(CH3)2))*": "Si to 3 Cu; N to 1 Cu", "iPr-amd*": "N to 1 Cu (×2)", "SiCH3*": "Si to 3 Cu"}, "along_the_path": {"before": {"eV_against_the_top_on_the_structures_mesh": -0.42, "parting_Si5–N6_Å": 1.86, "bonded": "Si to 3 Cu; N to 1 Cu"}, "top": {"eV_against_the_top_on_the_structures_mesh": 0.0, "parting_Si5–N6_Å": 2.67, "bonded": "Si to 4 Cu; N to 1 Cu (×2)"}, "after": {"eV_against_the_top_on_the_structures_mesh": -0.12, "parting_Si5–N6_Å": 3.88, "bonded": "Si to 4 Cu; N to 1 Cu (×2)"}}, "at_the_top": {"bonds_to_the_slab_Å": {"Si5–Cu(s)": [2.23, 2.23, 2.49, 2.69], "N6–Cu(s)": [2.06], "N12–Cu(s)": [2.01]}, "own_bonds_Å": {"C1–Si5": 1.89, "N6–C7": 1.36, "C7–C8": 1.52, "C7–N12": 1.32, "N12–C13": 1.48, "C13–C15": 1.53, "C13–C19": 1.53, "N6–C23": 1.49, "C23–C25": 1.53, "C23–C29": 1.52}, "bader_charge_e": -0.05, "bader_charges_e": {"C1": -0.71, "Si5": 1.06, "N6": -1.07, "C7": 0.99, "C8": 0.02, "N12": -1.1, "C13": 0.33, "C15": 0.02, "C19": 0.02, "C23": 0.34, "C25": 0.01, "C29": 0.01}, "work_function_eV": {"clean": 5.04, "with_it": 3.8}, "d_band_centre_of_the_bonded_atoms_when_clean_eV": -2.45, "largest_move_of_a_slab_atom_Å": 0.4, "wavenumbers_cm-1": "107i 44 52 66 77 93 109 119 143 145 156 159 168 180 187 213 221 235 241 262 275 296 323 342 382 415 432 469 492 497 584 674 681 716 733 766 800 859 885 895 901 928 929 986 1004 1018 1083 1102 1116 1122 1153 1161 1204 1265 1277 1293 1317 1331 1333 1346 1348 1354 1367 1389 1391 1399 1412 1417 1422 1424 1429 1430 1445 1448 1465 1490 2686 2819 2866 2925 2932 2935 2938 2965 2965 2974 2988 2993 3010 3011 3013 3015 3017 3020 3027 3145", "structure_Å": "C1 0.00 0.00 3.45; H2 1.03 0.39 3.52; H3 -0.09 -0.90 4.09; H4 -0.69 0.78 3.82; Si5 -0.35 -0.36 1.64; N6 -2.66 -1.43 2.43; C7 -3.32 -0.37 2.98; C8 -3.50 -0.32 4.48; H9 -2.53 -0.41 4.99; H10 -3.95 0.61 4.81; H11 -4.13 -1.14 4.83; N12 -3.78 0.61 2.21; C13 -4.36 1.86 2.77; H14 -4.57 2.46 1.85; C15 -3.36 2.73 3.53; H16 -2.43 2.85 2.94; H17 -3.79 3.74 3.67; H18 -3.09 2.35 4.53; C19 -5.74 1.70 3.42; H20 -6.21 2.70 3.50; H21 -5.72 1.25 4.42; H22 -6.38 1.08 2.77; C23 -2.50 -2.61 3.31; H24 -2.32 -2.26 4.34; C25 -3.78 -3.45 3.33; H26 -4.68 -2.85 3.54; H27 -3.94 -3.92 2.33; H28 -3.72 -4.26 4.07; C29 -1.31 -3.49 2.98; H30 -0.36 -2.94 2.90; H31 -1.46 -4.04 2.03; H32 -1.20 -4.27 3.76; Cu(s) 1.32 0.60 0.06; Cu(s) -2.41 -1.58 0.40; Cu(s) 0.17 -1.73 -0.04; Cu(s) -1.24 0.78 -0.07; Cu(s) -3.77 0.61 0.20"}}, "notes": ["Whatever has over nine atoms other than H is in a wider cell than the rest. Each energy is taken against its own cell's clean slab."], "run_times": ["a search for a fragment's poses with the learned potential PET-MAD (132 atoms): 1,357 s on 16 vCPUs (Intel Xeon).", "a search for a step's saddles with the learned potential PET-MAD (132 atoms): 1,223 s on 16 vCPUs (AMD EPYC).", "rev-vdW-DF2 search for a saddle and its ends in our DFT code, with the learned potential PET-MAD choosing the steps (132 atoms): 3,499 s on 16 vCPUs (Intel Xeon).", "rev-vdW-DF2 relaxation of a slab in our DFT code (100 atoms): 52 s on 16 vCPUs (AMD EPYC).", "rev-vdW-DF2 single point on a slab in our DFT code, with a search for lower electronic states, 3 runs (100 to 132 atoms): 39 to 812 s each on 16 vCPUs (AMD EPYC, Intel Xeon).", "r²SCAN+rVV10 single point on a slab in our DFT code, with a search for lower electronic states, 2 runs (100 to 132 atoms): 264 to 287 s each on 16 vCPUs (AMD EPYC).", "optB88-vdW single point on a slab in our DFT code, with a search for lower electronic states, 2 runs (100 to 132 atoms): 110 to 194 s each on 16 vCPUs (AMD EPYC, Intel Xeon).", "RPBE single point on a slab in our DFT code, with a search for lower electronic states, 2 runs (100 to 132 atoms): 118 to 226 s each on 16 vCPUs (Intel Xeon).", "searches for saddles and their ends with a learned potential, and not DFT (132 atoms): 32 s on one shared H100.", "rev-vdW-DF2 force constants of an adsorbate by finite differences in our DFT code, 6 runs (132 atoms): 1,086 to 3,907 s each on 16 vCPUs (AMD EPYC, Intel Xeon)."]}